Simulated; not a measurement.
{"formula": "Mg2AgZn3", "space_group": "R-3m", "property": "optical response and colour of a metal", "method": {"name": "r²SCAN", "program": "dft", "known_error": "In our tests on 21 metals, its reflectance near 633 nm missed the measured one by 4 percentage points in the median, but by 19 to 28 in copper, TiN and AuAl₂, and in an earlier test by 38 in VN."}, "notes": ["The spectrum is that of independent particles, without local fields or spin–orbit coupling. The free electrons' damping isn't calculated, but taken as 0.1 eV. The transitions between bands are smeared by 0.1 eV, and their lifetimes, which would smooth peaks and dips, are left out.", "A reflectance is a flat surface's at normal incidence, and the colour is that of its mirror reflection in daylight. They and ε are means over polarisations. The film is free-standing and has that mean ε, and the sunlight is AM1.5G. The sphere is far smaller than the wavelength, and a value for a range is a mean over photon energy.", "The lowest plasmon is taken as the first energy at which ε₁ rises through zero with an ε₂ under 2, or under 5 if that zero is sharp. The strongest peak of energy loss can lie far higher. Over 8 eV ε₁ often grazes zero, so the plasmon can be many eV wide, and another zero could have counted. Its energy hasn't been tested against measurement."], "structure": {"cell": {"a": 5.155, "c": 13.032}, "sites": [["Mg", "6c", 0, 0, 0.3757], ["Ag", "3a", 0, 0, 0], ["Zn", "9d", 0.5, 0, 0.5]], "relaxed_in": "r²SCAN", "starting_structure": "a calculated one from the Alexandria database"}, "values": {"unscreened_plasma_energy_of_free_electrons_eV": 6.45, "least_unscreened_plasma_energy_over_polarisations_eV": 6.34, "polarisation_of_plasmon_and_onset": "none, as they are those of the mean ε", "lowest_plasmon_eV": 11.3, "interband_onset_eV": null, "reflectance_percent": {"450 nm": 78, "550 nm": 73, "633 nm": 74, "650 nm": 74}, "permittivity_at_633_nm": {"ε1": -21, "ε2": 29}, "interband_ε2": {"0.5 eV": 36, "0.75 eV": 55, "1 eV": 56, "1.25 eV": 54, "1.5 eV": 43, "2 eV": 28, "3 eV": 9.6, "5 eV": 2.0}, "plasmonic_quality_−ε1/ε2_at_633_nm": 0.72, "colour_CIELAB": {"L*": 89, "a*": 2, "b*": -3, "C*": 3}, "sunlight_absorbed_by_an_opaque_piece_percent": 25, "daylight_through_a_10_nm_film_percent": 14, "width_of_hyperbolic_range_eV": 0.0, "absorption_of_a_small_sphere_in_water_um2_per_um3": {"400 to 700 nm": 8.3, "700 to 1350 nm": 2.6}, "mean_interband_ε2_from_800_to_2500_nm": 51}, "ground_state": {"method": "r²SCAN", "program": "dft", "energy_above_hull_meV_per_atom": 0, "magnetic_order": "none"}, "notes_on_the_results": {"notes": ["The free electrons' plasma energy is 6.45 eV (6.5 across c and 6.3 along c). With the transitions between bands, the lowest plasmon lies at 11.30 eV, where the mean ε₁ rises through zero and ε₂, with the free electrons' part, is 0.84.", "Up to 8 eV, the mean ε₂ of the transitions between bands has a local peak of 60 at 1.1 eV. It is already over 1 at 0.3 eV, the lowest energy that is looked at, so no onset is given. A clear window, in which it stays under 1 just above the plasmon, is looked for only where the plasmon lies under 5 eV.", "The absorption of a small sphere of it in water has no strong, clear peak between 0.5 and 5 eV, but rises to 179 μm² per μm³ by 5 eV. The sphere's plasmon needs ε₁ near −3.5 and a small ε₂.", "From 0.98 eV to 1.05 eV, ε₁ is negative for one polarisation and positive for another. But to count as hyperbolic it has to be larger in size than ε₂ in both, and no such range is 0.05 eV wide. Within that stretch it comes nearest at 1.00 eV, where ε is −19 + 64i across c and 1.1 + 52i along c."]}, "run_times": {"this_property": ["r²SCAN single point with independent-particle optics (6 atoms, 9×9×9 k-mesh, 70 bands, k·p interpolation between the k-points): 37 s on 4 vCPUs (AMD EPYC)."]}}